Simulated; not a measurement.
{"material": "Cr(110) on CdF₂(111) (fluorite structure)", "family": "metal films on oxides and halides", "design": {"metal": "Cr(110)", "substrate": "CdF2(111)"}, "interface": "Cr(110) on CdF₂(111) (fluorite structure)", "metal_structure": "bcc", "model": "A clean film on a clean face, at 0 K. It is strained to a common cell with at least six of its atoms to a layer, and never to a smaller one or a multiple of that, even where the two lattices match, so it usually meets the face at many different sites. The work of adhesion is the work to part them, or twice the metal's surface energy if that is less. The contact angle follows from it by the Young–Dupré equation.", "method": "r²SCAN+rVV10 with PAW at 450 eV, in our DFT code. The learned potential PET-MAD searched for the face's reconstruction and the film's placing, and DFT relaxed the lowest that it found, with the ceramic's lower half held and the film's outer layers rigid. There is no dipole correction. Each material's crystal and surface energy, and an insulator's band edges, were calculated once beforehand, and aren't among this design's timed runs.", "check_against_measurements": {"summary": "The work of adhesion was compared with published wetting, mostly read at second hand (Harding 1970, Ogino 1973, Li 1992, Gladkikh 2015, and others). Nearly all is of liquid drops, whose works were divided by 0.78, the median ratio of the liquids' measured tensions to the calculated surface energies. On 46 pairs, changes were 0.73 J/m² off, against 0.84 for predicting none, but changes of substrate alone were no better than predicting none, and Fe, Co and Ni on silica came out about 1 J/m² too low. So the least change is supported only for a change of metal. A single contact angle, fitted to all pairs, does better, at 0.60. Pairs that reacted in the laboratory were left out, though some are allowed here, such as Ti on MgO. The angle was not scored, and the height and the barrier are unchecked. Three pairs that were found later, on Y₂O₃ and BaTiO₃, were missed by 0.4 to 0.6 J/m², and leave those figures nearly as they are. Only 16 of the listed crystals were compared, so the rest are unchecked, as are films of Sb, Bi and compounds.", "properties": {"work of adhesion": {"bar": "missed, with an error in a change of 0.73 J/m² where at most 0.45 was allowed, and 73% of signs right where 80% were needed", "least_change_taken_as_resolved": "0.8 J/m²"}}, "failed": {"a work of adhesion's change between two substrates": "an error in a change of 0.68 J/m², against a bar of 0.45 and 0.60 for predicting no change"}}, "warnings": ["A barrier below about 1 eV may be no barrier at all, since r²SCAN's Fermi level stops near its own conduction edge, which lies up to 0.8 eV below HSE06's.", "This method makes chromium far too magnetic, with 2.4 to 2.8 μB inside test films and a lattice constant of 2.945 Å in our DFT code, and 2.7 μB and 2.950 Å for the crystal in VASP, against a measured 0.62 μB and 2.884 Å (as quoted by Harris-Lee et al. 2021, arXiv:2103.02532). Held nonmagnetic, in cells of other strains, its surface energy was a quarter higher, and its work to part about 0.1 J/m² higher on three oxides and 1.0 higher on one nitride. So its values needn't be real chromium's.", "The pair was screened for reactions by a potential with no spin, which can miss this metal's."], "work_of_adhesion_J_per_m2": 1.58, "work_to_part_J_per_m2": 1.58, "work_to_part_before_sides_relax_J_per_m2": 3.51, "work_to_part_by_PET_MAD_J_per_m2": 1.76, "given_back_as_sides_relax_J_per_m2": {"film": 0.08, "ceramic": 1.85}, "contact_angle_degrees": 120, "metal_surface_energy_J_per_m2": 3.13, "ceramic_surface_energy_mean_of_both_faces_J_per_m2": 0.61, "first_layer_above_highest_ceramic_atom_angstrom": 1.44, "first_layer_to_nearest_ceramic_atom": {"Cr–F": {"least_angstrom": 2.01, "mean_angstrom": 2.23, "film_atoms": 16, "film_atoms_near_the_least": 12, "near_means_within_angstrom": 0.35}, "Cr–Cd": {"least_angstrom": 2.85, "mean_angstrom": 3.24, "film_atoms": 16, "film_atoms_near_the_least": 8, "near_means_within_angstrom": 0.35}}, "in_the_top_angstrom_of_a_cell_of_the_bare_face": "1 F and 1 Cd", "area_angstrom2": 99.7, "film_principal_strains": [0.0357, -0.0192], "angle_as_laid_between_film_shortest_in_plane_bond_and_face_shortest_repeat_degrees": 8.9, "k_mesh": [3, 3, 1], "electron_barrier_with_HSE06_edges_eV": 0.02, "ceramic_HSE06_gap_on_its_mesh_eV": 5.28, "barrier_range_over_the_middle_atoms_eV": 1.32, "barrier_definition": "The bulk's HSE06 conduction edge, lined up on the electrostatic potential at the slab's middle atoms, less the slab's r²SCAN+rVV10 Fermi level. The range is the span of those atoms' line-ups. That span is between single sites of a thin, relaxed slab, and isn't the mean's error. In 173 test designs the innermost atoms alone moved the mean by at most about 0.25 eV.", "bulk_HSE06_and_r2SCAN_edges_seconds_on_16_CPUs": 9, "crystals": ["CdF₂ is indexed in Fm-3m, with a = 5.364 Å, as DFT relaxed it. It started from the Crystallography Open Database's entry 9009006, which PET-MAD relaxed first."], "structure_relaxed_by_PET_MAD": {"cell_angstrom": [[7.586, 6.57, 0.0], [-7.586, 6.57, 0.0], [0.0, 0.0, 26.952]], "elements": ["F", "F", "F", "F", "F", "F", "F", "F", "Cd", "Cd", "Cd", "Cd", "Cd", "Cd", "Cd", "Cd", "F", "F", "F", "F", "F", "F", "F", "F", "F", "F", "F", "F", "F", "F", "F", "F", "Cd", "Cd", "Cd", "Cd", "Cd", "Cd", "Cd", "Cd", "F", "F", "F", "F", "F", "F", "F", "F", "F", "F", "F", "F", "F", "F", "F", "F", "Cd", "Cd", "Cd", "Cd", "Cd", "Cd", "Cd", "Cd", "F", "F", "F", "F", "F", "F", "F", "F", "Cr", "Cr", "Cr", "Cr", "Cr", "Cr", "Cr", "Cr", "Cr", "Cr", "Cr", "Cr", "Cr", "Cr", "Cr", "Cr", "Cr", "Cr", "Cr", "Cr", "Cr", "Cr", "Cr", "Cr", "Cr", "Cr", "Cr", "Cr", "Cr", "Cr", "Cr", "Cr", "Cr", "Cr", "Cr", "Cr", "Cr", "Cr", "Cr", "Cr", "Cr", "Cr", "Cr", "Cr", "Cr", "Cr", "Cr", "Cr", "Cr", "Cr", "Cr", "Cr", "Cr", "Cr", "Cr", "Cr", "Cr", "Cr", "Cr", "Cr", "Cr", "Cr", "Cr", "Cr"], "positions_angstrom": [[-0.002, 8.758, 5.5], [-5.692, 5.473, 5.5], [1.894, 5.473, 5.5], [3.791, 8.758, 5.5], [-1.899, 5.473, 5.5], [-3.796, 8.758, 5.5], [5.688, 5.473, 5.5], [-0.002, 2.188, 5.5], [-1.899, 7.662, 6.283], [-0.002, 10.948, 6.283], [-0.002, 4.377, 6.283], [1.894, 7.662, 6.283], [-3.796, 4.377, 6.283], [-5.692, 7.662, 6.283], [3.791, 4.377, 6.283], [5.688, 7.662, 6.283], [-3.795, 6.568, 7.06], [-1.899, 9.853, 7.06], [-1.899, 3.282, 7.06], [-0.002, 6.568, 7.06], [1.894, 9.853, 7.06], [-0.002, 13.138, 7.06], [1.894, 3.282, 7.06], [3.791, 6.568, 7.06], [-1.897, 7.664, 8.609], [-0.001, 10.949, 8.609], [-0.001, 4.379, 8.609], [1.896, 7.664, 8.609], [-3.794, 4.379, 8.609], [-5.691, 7.664, 8.609], [3.792, 4.379, 8.609], [5.689, 7.664, 8.609], [-3.793, 6.57, 9.387], [-1.897, 9.855, 9.387], [-1.897, 3.285, 9.387], [-0.0, 6.57, 9.387], [1.897, 9.855, 9.387], [0.0, 0.0, 9.387], [1.897, 3.285, 9.387], [3.793, 6.57, 9.387], [-0.046, 8.73, 10.244], [-5.673, 5.469, 10.139], [1.913, 5.469, 10.139], [3.804, 8.797, 10.177], [-1.903, 5.44, 10.414], [-3.783, 8.797, 10.177], [5.683, 5.44, 10.415], [-0.046, 2.16, 10.243], [-3.809, 6.689, 11.834], [-1.857, 9.804, 12.067], [-1.857, 3.234, 12.067], [0.102, 6.548, 11.934], [1.786, 9.797, 11.806], [0.102, 13.118, 11.934], [1.786, 3.227, 11.806], [3.778, 6.689, 11.834], [0.015, 8.654, 13.01], [-5.604, 5.463, 12.309], [1.983, 5.463, 12.309], [3.724, 8.871, 12.368], [-1.852, 5.459, 12.849], [-3.862, 8.871, 12.368], [5.734, 5.459, 12.849], [0.015, 2.084, 13.009], [-2.662, 8.1, 14.103], [0.803, 11.324, 14.101], [0.803, 4.754, 14.1], [2.617, 6.972, 14.209], [-4.188, 4.262, 13.56], [-4.97, 6.972, 14.209], [3.398, 4.262, 13.56], [4.924, 8.1, 14.103], [-4.111, 10.741, 15.578], [2.173, 8.417, 15.619], [-0.403, 7.485, 15.601], [-1.56, 11.705, 15.637], [-2.479, 15.955, 15.614], [1.173, 12.641, 15.562], [-7.021, 9.897, 15.549], [-3.117, 6.618, 15.492], [-5.413, 8.417, 15.619], [-6.414, 12.641, 15.563], [-1.56, 5.135, 15.637], [-2.479, 9.385, 15.614], [-3.117, 13.189, 15.492], [0.565, 9.897, 15.549], [-0.403, 14.055, 15.601], [3.476, 10.741, 15.578], [-3.84, 8.796, 17.431], [-4.759, 12.887, 17.424], [-7.601, 12.086, 17.471], [-0.968, 9.617, 17.425], [-1.94, 13.717, 17.439], [1.894, 10.454, 17.439], [0.939, 14.56, 17.487], [4.693, 11.274, 17.497], [-5.693, 10.455, 17.439], [0.939, 7.99, 17.487], [-1.94, 7.147, 17.439], [-2.893, 11.274, 17.498], [-3.84, 15.367, 17.431], [-0.015, 12.086, 17.471], [-0.968, 16.187, 17.425], [2.828, 12.887, 17.423], [-4.298, 10.851, 19.37], [2.34, 8.387, 19.37], [-0.505, 7.566, 19.37], [-1.454, 11.672, 19.37], [-2.402, 15.778, 19.37], [1.391, 12.494, 19.37], [-7.143, 10.03, 19.37], [-3.35, 6.745, 19.37], [-5.247, 8.387, 19.37], [-6.195, 12.494, 19.37], [-1.454, 5.102, 19.37], [-2.402, 9.208, 19.37], [-3.35, 13.315, 19.37], [0.443, 10.03, 19.37], [-0.505, 14.136, 19.37], [3.288, 10.851, 19.37], [-3.824, 8.798, 21.452], [-4.772, 12.904, 21.452], [-7.618, 12.083, 21.452], [-0.979, 9.619, 21.452], [-1.928, 13.725, 21.452], [1.866, 10.44, 21.452], [0.917, 14.547, 21.452], [4.71, 11.262, 21.452], [-5.721, 10.44, 21.452], [0.917, 7.977, 21.452], [-1.928, 7.155, 21.452], [-2.876, 11.262, 21.452], [-3.824, 15.368, 21.452], [-0.031, 12.083, 21.452], [-0.979, 16.189, 21.452], [2.814, 12.904, 21.452]]}, "structure_relaxed_by_DFT": {"cell_angstrom": [[7.586, 6.57, 0.0], [-7.586, 6.57, 0.0], [0.0, 0.0, 26.952]], "elements": ["F", "F", "F", "F", "F", "F", "F", "F", "Cd", "Cd", "Cd", "Cd", "Cd", "Cd", "Cd", "Cd", "F", "F", "F", "F", "F", "F", "F", "F", "F", "F", "F", "F", "F", "F", "F", "F", "Cd", "Cd", "Cd", "Cd", "Cd", "Cd", "Cd", "Cd", "F", "F", "F", "F", "F", "F", "F", "F", "F", "F", "F", "F", "F", "F", "F", "F", "Cd", "Cd", "Cd", "Cd", "Cd", "Cd", "Cd", "Cd", "F", "F", "F", "F", "F", "F", "F", "F", "Cr", "Cr", "Cr", "Cr", "Cr", "Cr", "Cr", "Cr", "Cr", "Cr", "Cr", "Cr", "Cr", "Cr", "Cr", "Cr", "Cr", "Cr", "Cr", "Cr", "Cr", "Cr", "Cr", "Cr", "Cr", "Cr", "Cr", "Cr", "Cr", "Cr", "Cr", "Cr", "Cr", "Cr", "Cr", "Cr", "Cr", "Cr", "Cr", "Cr", "Cr", "Cr", "Cr", "Cr", "Cr", "Cr", "Cr", "Cr", "Cr", "Cr", "Cr", "Cr", "Cr", "Cr", "Cr", "Cr", "Cr", "Cr", "Cr", "Cr", "Cr", "Cr", "Cr", "Cr"], "positions_angstrom": [[-0.002, 8.758, 5.5], [-5.692, 5.473, 5.5], [1.894, 5.473, 5.5], [3.791, 8.758, 5.5], [-1.899, 5.473, 5.5], [-3.796, 8.758, 5.5], [5.688, 5.473, 5.5], [-0.002, 2.188, 5.5], [-1.899, 7.662, 6.283], [-0.002, 10.948, 6.283], [-0.002, 4.377, 6.283], [1.894, 7.662, 6.283], [-3.796, 4.377, 6.283], [-5.692, 7.662, 6.283], [3.791, 4.377, 6.283], [5.688, 7.662, 6.283], [-3.795, 6.568, 7.06], [-1.899, 9.853, 7.06], [-1.899, 3.282, 7.06], [-0.002, 6.568, 7.06], [1.894, 9.853, 7.06], [-0.002, 13.138, 7.06], [1.894, 3.282, 7.06], [3.791, 6.568, 7.06], [-1.897, 7.664, 8.609], [-0.001, 10.949, 8.609], [-0.001, 4.379, 8.609], [1.896, 7.664, 8.609], [-3.794, 4.379, 8.609], [-5.691, 7.664, 8.609], [3.792, 4.379, 8.609], [5.689, 7.664, 8.609], [-3.793, 6.57, 9.387], [-1.897, 9.855, 9.387], [-1.897, 3.285, 9.387], [0.0, 6.57, 9.387], [1.897, 9.855, 9.387], [0.0, 0.0, 9.387], [1.897, 3.285, 9.387], [3.793, 6.57, 9.387], [-0.037, 8.734, 10.171], [-5.672, 5.472, 10.069], [1.914, 5.472, 10.069], [3.79, 8.805, 10.135], [-1.902, 5.453, 10.317], [-3.797, 8.805, 10.135], [5.684, 5.453, 10.317], [-0.037, 2.164, 10.171], [-3.794, 6.703, 11.735], [-1.87, 9.795, 11.894], [-1.87, 3.225, 11.894], [0.089, 6.576, 11.812], [1.75, 9.822, 11.72], [0.089, 13.146, 11.812], [1.75, 3.252, 11.72], [3.792, 6.703, 11.735], [-0.023, 8.671, 12.905], [-5.614, 5.513, 12.246], [1.972, 5.513, 12.246], [3.683, 8.9, 12.353], [-1.85, 5.451, 12.813], [-3.904, 8.9, 12.353], [5.737, 5.451, 12.813], [-0.023, 2.101, 12.905], [-2.636, 8.05, 13.943], [0.79, 11.312, 13.965], [0.79, 4.742, 13.965], [2.561, 6.993, 14.072], [-4.134, 4.346, 13.422], [-5.025, 6.993, 14.072], [3.452, 4.346, 13.422], [4.95, 8.05, 13.943], [-4.231, 10.748, 15.478], [2.315, 8.392, 15.556], [-0.458, 7.548, 15.565], [-1.451, 11.63, 15.609], [-2.374, 15.826, 15.536], [1.339, 12.488, 15.51], [-7.108, 9.952, 15.456], [-3.214, 6.69, 15.413], [-5.272, 8.392, 15.556], [-6.247, 12.488, 15.51], [-1.451, 5.06, 15.609], [-2.374, 9.256, 15.536], [-3.214, 13.26, 15.413], [0.478, 9.952, 15.456], [-0.458, 14.118, 15.565], [3.356, 10.748, 15.478], [-3.801, 8.755, 17.594], [-4.746, 12.86, 17.59], [-7.59, 12.032, 17.618], [-0.955, 9.588, 17.612], [-1.91, 13.691, 17.612], [1.888, 10.404, 17.588], [0.937, 14.51, 17.606], [4.724, 11.231, 17.606], [-5.699, 10.404, 17.588], [0.937, 7.94, 17.606], [-1.91, 7.121, 17.612], [-2.862, 11.231, 17.606], [-3.801, 15.325, 17.594], [-0.003, 12.032, 17.618], [-0.955, 16.158, 17.612], [2.84, 12.86, 17.59], [-4.278, 10.812, 19.692], [2.36, 8.349, 19.692], [-0.484, 7.528, 19.692], [-1.433, 11.634, 19.692], [-2.381, 15.74, 19.692], [1.412, 12.455, 19.692], [-7.123, 9.991, 19.692], [-3.329, 6.706, 19.692], [-5.226, 8.349, 19.692], [-6.174, 12.455, 19.692], [-1.433, 5.064, 19.692], [-2.381, 9.17, 19.692], [-3.329, 13.276, 19.692], [0.464, 9.991, 19.692], [-0.484, 14.098, 19.692], [3.309, 10.812, 19.692], [-3.804, 8.759, 21.774], [-4.752, 12.866, 21.774], [-7.597, 12.044, 21.774], [-0.959, 9.581, 21.774], [-1.907, 13.687, 21.774], [1.886, 10.402, 21.774], [0.938, 14.508, 21.774], [4.731, 11.223, 21.774], [-5.7, 10.402, 21.774], [0.938, 7.938, 21.774], [-1.907, 7.117, 21.774], [-2.855, 11.223, 21.774], [-3.804, 15.329, 21.774], [-0.01, 12.044, 21.774], [-0.959, 16.151, 21.774], [2.835, 12.866, 21.774]]}, "notes_on_the_results": {"warnings": ["The ceramic's top, from which the height is taken, is at its highest F, and 0.80 Å above the bare face's. Of the atoms in its outer 1 Å, 8 of 8 F have risen by 0.15 to 0.80 Å, 4 of 8 Cd have risen by 0.32 to 0.41 Å and 4 of 8 Cd have sunk by 0.14 to 0.24 Å.", "The ceramic itself would cleave for less than the work of adhesion, at 1.21 J/m²."]}, "run_times": ["search of a film's placings with PET-MAD (136 atoms): 251 s on 16 vCPUs (AMD EPYC).", "r²SCAN+rVV10 relaxation of a slab in our DFT code (136 atoms): 804 s on 60 vCPUs (Intel Xeon).", "r²SCAN+rVV10 relaxation of a slab in our DFT code, 5 runs (64 to 72 atoms): 46 to 799 s each on 16 vCPUs (AMD EPYC, Intel Xeon).", "r²SCAN+rVV10 levels of a slab in our DFT code (136 atoms): 184 s on 60 vCPUs (Intel Xeon)."]}